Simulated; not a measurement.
{"conductor": "Cu (fcc)", "grain_boundary": "asymmetric 52.2° boundary (3 -4 0)/(2 -11 10) (Σ75)", "guest": "S", "series": ["One S atom in each repeat of the asymmetric 52.2° boundary (3 -4 0)/(2 -11 10) (Σ75) of Cu (fcc)"], "method_of_the_energies": "Plane-wave PAW DFT in our DFT code, at 0 K, without vibrations or spin–orbit coupling. The periodic cell has 251 atoms, and two boundaries about 15 Å apart, which an inversion makes alike. r²SCAN relaxed its atoms (to 0.015 eV/Å, on a coarser mesh, and without the program's test for saddles) and its third vector. The energies are single points on a mesh of 20 k-points in the whole zone, in a single layer along the normal, with a Gaussian smearing of 0.15 eV extrapolated to none, and with the search for lower electronic states on. Those in PBEsol and RPBE are on r²SCAN's structures, scaled evenly to each method's own bulk volume. The plane waves fade out smoothly around 540 eV in r²SCAN, 510 eV in PBEsol and 510 eV in RPBE. The segregation energy is the cost of moving the guest to the boundary from the perfect crystal, so a negative one favours the boundary. In the perfect crystal the guest has the lowest of 3 forms that r²SCAN relaxed, in holes that a learned potential proposed or in an atom's place. That cell is fixed, and has 144 sites and 78 k-points. Any of the host's atoms that are gained or lost count at the bulk's energy. The clean boundary has the same cutoffs and k-points.", "method_of_the_resistance": "Landauer transmission at zero bias between two semi-infinite perfect crystals, from plane-wave PAW DFT in our DFT code, in r²SCAN, PBEsol and LAK (the meta-GGA of Lebeda, Aschebrock and Kümmel), all on one structure. The junction's potential comes from a slab of 379 atoms, with about 15 Å or more of each crystal, k-points that span 38 Å or more, a Gaussian smearing of 0.1 eV and no search for lower electronic states. Each crystal's potential comes from a bulk run of its own. The plane waves fade out smoothly around 540 eV in r²SCAN, 510 eV in PBEsol and 570 eV in LAK. The conductance per area, G, is averaged over the electrons' energies at 300 K, with the atoms at rest, and is summed over 62 inequivalent k-points in r²SCAN, on a fixed mesh of 12×10. With G₁ and G₂ the perfect crystals' ballistic conductances, the specific resistance is 1/G − (1/G₁ + 1/G₂)/2, a formula that takes the arriving electrons' directions to be randomised. 1 fΩ m² is 10⁻¹⁵ Ω m². The junction is one boundary of the periodic cell, cut midway to the next on each side, and not relaxed again. The program's second, refined self-consistent run was left out.", "structure_found_by": "The clean boundary is the lowest that r²SCAN relaxed after a search on learned potentials. The learned potential PET-MAD relaxed one S atom in each of 176 of the boundary's holes, which gave 62 unlike sites that lie within 4 Å of its plane and beside a disturbed atom. This series takes that potential's three lowest, and others spread evenly over its ranks. This one was number 1 from the lowest, and r²SCAN relaxed it, with no annealing. The guests repeat with the cell.", "tests": "For three lone O and C atoms at such boundaries in Ru and Cu, finer meshes at the boundary changed the segregation energy by at most 0.025 eV (2.5%). A finer sum over k-points, with 15 Å of each crystal in place of 11, changed the added resistance by at most 3% of itself. Thicker grains weren't tested with a guest. Without one, grains about 1.7 times as thick changed the resistance by 7% in MoSi2, by 4% in Cu and by under 2% in seven other conductors. On 15 ordered grain boundaries in 11 conductors, 25 Å of each crystal in the slab changed the resistance by at most 0.5%. As a second code, SIESTA with TBtrans repeated 21 of our smaller general boundaries and faults in PBEsol, on the same structures and by the same formula. Of those, 9 had guests, and all were drawn at random. Our DFT code's whole resistance differed from SIESTA's by a median 0.9%, and by at most 19%.", "lab_check": "We found no usable measurement of what a known amount of an impurity adds to a boundary's resistance. On elemental metals' clean boundaries this method missed its lab check, as in earlier studies, since real polycrystals resisted up to several times as much. These energies haven't been compared with measurements.", "geometry": {"chosen": "At random, from the boundaries with unlike planes on the two sides that fit a small periodic cell, are turned by over 15° and lie over 10° from a symmetric one, leaving out those near Σ3 to Σ11. It stands for a general boundary, but isn't a draw from a real film's.", "lower grain": {"plane": "(3 -4 0)", "along_x": "[4 3 1]"}, "upper grain": {"plane": "(2 -11 10)", "along_x": "[5 0 -1]"}, "disorientation_deg": 52.2, "that_smallest_equivalent_rotation's_axis_from_the_boundary's_normal_deg": 90, "sigma": 75, "largest_strain_of_either_grain_in_the_plane_percent": 0.0, "r²SCAN_lattice_constants_A": [3.576, 3.576, 3.576]}, "doubts": ["Some of these results are doubtful; see the notes after them."], "guests_per_nm2": 1.04, "segregation_energy_eV": {"r²SCAN": -1.09, "PBEsol": -1.04, "RPBE": -0.93}, "resistance": {"r²SCAN": {"specific_resistance_fOhm_m2": 0.307, "conductance_per_fOhm_m2": 0.86, "perfect_crystal's_ballistic_conductance_per_fOhm_m2": 1.17, "percent_of_channels_reflected": 26.4, "percent_that_must_reflect_for_want_of_a_channel_at_the_same_wavevector_of_this_cell": 3.0, "change_in_the_resistance_on_every_other_k_point_percent": -0.2}, "PBEsol": {"specific_resistance_fOhm_m2": 0.301, "conductance_per_fOhm_m2": 0.8647, "perfect_crystal's_ballistic_conductance_per_fOhm_m2": 1.17, "percent_of_channels_reflected": 26.0, "percent_that_must_reflect_for_want_of_a_channel_at_the_same_wavevector_of_this_cell": 3.0, "change_in_the_resistance_on_every_other_k_point_percent": -0.3}, "LAK": {"specific_resistance_fOhm_m2": 0.316, "conductance_per_fOhm_m2": 0.8521, "perfect_crystal's_ballistic_conductance_per_fOhm_m2": 1.17, "percent_of_channels_reflected": 26.9, "percent_that_must_reflect_for_want_of_a_channel_at_the_same_wavevector_of_this_cell": 3.0, "change_in_the_resistance_on_every_other_k_point_percent": -0.5}}, "its_range_across_methods_as_percent_of_their_mean": 4.9, "resistivity_that_one_such_boundary_across_a_line_every_10_nm_would_add_uOhm_cm": {"r²SCAN": 3.07, "PBEsol": 3.01, "LAK": 3.16}, "the_clean_boundary": {"r²SCAN_energy_J_m2": 0.93, "specific_resistance_fOhm_m2": {"r²SCAN": 0.196, "PBEsol": 0.195, "LAK": 0.202}}, "added_resistance": {"fOhm_m2": {"r²SCAN": 0.111, "PBEsol": 0.106, "LAK": 0.114}, "as_percent_of_the_clean": {"r²SCAN": 56.5, "PBEsol": 54.2, "LAK": 56.7}, "agreement": "Every method has the resistance rise.", "fOhm_m2_on_every_other_k_point": {"r²SCAN": 0.107, "PBEsol": 0.102, "LAK": 0.111}}, "the_boundary": {"about": "In r²SCAN, against the perfect crystal with as many atoms. An atom is disturbed if its dozen or so nearest neighbours lie, as a root mean square, over 0.25 Å from their places on either side. Those counts, the distances and the holes are of the host's atoms alone. A guest's neighbours reach to 1.25 times its shortest bond to another element, allowing for the atoms' sizes.", "guests": [{"height_over_the_boundary's_plane_A": 0.2, "neighbours_A": [["Cu", 2.26], ["Cu", 2.27], ["Cu", 2.29], ["Cu", 2.32], ["Cu", 2.36], ["Cu", 2.48], ["Cu", 2.5], ["Cu", 2.62]], "Voronoi_volume_A3": 11.6, "Bader_charge_e": -0.8}], "the_guest_in_the_bulk": {"sort": "in an atom's place", "neighbours_A": [["Cu", 2.55], ["Cu", 2.56], ["Cu", 2.56], ["Cu", 2.56], ["Cu", 2.56], ["Cu", 2.56], ["Cu", 2.56], ["Cu", 2.57], ["Cu", 2.57], ["Cu", 2.57], ["Cu", 2.57], ["Cu", 2.57]], "Voronoi_volume_A3": 11.9, "Bader_charge_e": -0.75}, "farthest_that_a_host_atom_moved_A": 1.63, "with_the_guests": {"repeat's_area_A2": 95.9, "excess_volume_A3_per_A2": 0.38, "disturbed_atoms_per_nm2": 39.6, "thickness_of_their_layer_A": 6.9, "change_in_pairs_within_3.05_A_per_nm2": {"Cu–Cu": -17.7}, "shortest_distances_A": {"Cu–Cu": {"here": 2.29, "in_the_bulk": 2.53}}, "roomiest_hole's_distance_to_its_atoms_A": {"here": 2.29, "in_the_bulk": 1.79}}, "clean": {"repeat's_area_A2": 95.9, "excess_volume_A3_per_A2": 0.21, "disturbed_atoms_per_nm2": 38.6, "thickness_of_their_layer_A": 5.9, "change_in_pairs_within_3.05_A_per_nm2": {"Cu–Cu": -10.4}, "shortest_distances_A": {"Cu–Cu": {"here": 2.29, "in_the_bulk": 2.53}}, "roomiest_hole's_distance_to_its_atoms_A": {"here": 2.0, "in_the_bulk": 1.79}}}, "structure": {"repeat_in_the_plane_A": [[9.1162, 0.0, 0.0], [2.1037, 10.5187, 0.0]], "lower_crystal": {"fills_the_heights_below_A": -0.179, "vectors_A": [[0.7012, 3.5062, 0.0], [-8.415, 3.5062, 0.0], [-2.4544, 0.4909, 0.3576]], "atoms_A": [["Cu", 0.0, 0.0, 0.0]]}, "atoms_between_A": [["Cu", 0.688, 3.479, -0.016], ["Cu", 0.0, 0.0, 0.0], ["Cu", 1.416, 7.04, 0.016], ["Cu", 8.083, 7.531, 0.322], ["Cu", 7.364, 3.977, 0.354], ["Cu", 6.654, 0.477, 0.377], ["Cu", 4.196, 0.972, 0.7], ["Cu", 4.898, 4.478, 0.719], ["Cu", 5.627, 8.016, 0.74], ["Cu", 2.456, 4.996, 1.033], ["Cu", 3.17, 8.511, 1.06], ["Cu", 1.739, 1.434, 1.096], ["Cu", 9.817, 8.993, 1.442], ["Cu", 9.144, 5.489, 1.451], ["Cu", 8.4, 1.924, 1.457], ["Cu", 6.662, 5.964, 1.701], ["Cu", 5.956, 2.441, 1.751], ["Cu", 7.367, 9.466, 1.833], ["Cu", 4.236, 6.489, 2.146], ["Cu", 4.911, 9.94, 2.166], ["Cu", 3.487, 2.925, 2.187], ["Cu", 1.047, 3.435, 2.422], ["Cu", 1.787, 6.995, 2.516], ["Cu", 2.428, 10.411, 2.563], ["Cu", 8.389, 7.425, 2.804], ["Cu", 7.77, 3.937, 2.839], ["Cu", 6.988, 0.392, 2.955], ["Cu", 5.221, 4.402, 3.157], ["Cu", 4.53, 0.92, 3.161], ["Cu", 5.973, 7.945, 3.312], ["Cu", 2.817, 4.945, 3.469], ["Cu", 3.521, 8.419, 3.592], ["Cu", 2.127, 1.35, 3.596], ["Cu", 8.727, 1.892, 3.931], ["Cu", 10.029, 8.822, 3.996], ["Cu", 9.612, 5.568, 4.045], ["Cu", 6.896, 5.803, 4.081], ["Cu", 6.311, 2.467, 4.177], ["Cu", 7.661, 9.432, 4.454], ["Cu", 4.494, 6.335, 4.668], ["Cu", 5.174, 9.911, 4.745], ["Cu", 1.443, 3.368, 4.764], ["Cu", 3.94, 3.113, 4.87], ["Cu", 2.618, 10.117, 5.122], ["Cu", 8.263, 7.249, 5.247], ["Cu", 8.169, 4.127, 5.381], ["Cu", 4.858, 0.959, 5.497], ["Cu", 2.357, 7.513, 5.527], ["Cu", 7.224, 0.536, 5.663], ["Cu", 2.705, 5.094, 5.876], ["Cu", 5.973, 7.926, 5.913], ["S", 9.412, 1.614, 6.134], ["Cu", 2.571, 1.361, 6.265], ["Cu", 6.215, 5.448, 6.325], ["Cu", 6.356, 2.932, 6.494], ["Cu", 9.543, 8.759, 6.509], ["Cu", 9.73, 6.065, 6.701], ["Cu", 3.943, 9.114, 6.89], ["Cu", 1.004, 3.665, 7.069], ["Cu", 4.16, 6.636, 7.151], ["Cu", 7.296, 9.691, 7.232], ["Cu", 4.384, 4.108, 7.343], ["Cu", 7.662, 7.175, 7.626], ["Cu", 4.711, 1.658, 7.668], ["Cu", 7.953, 4.659, 7.845], ["Cu", 10.923, 10.249, 7.86], ["Cu", 8.263, 2.209, 7.989], ["Cu", 2.066, 7.713, 8.045], ["Cu", 2.383, 5.226, 8.339], ["Cu", 3.033, 0.151, 8.451], ["Cu", 5.583, 8.207, 8.504], ["Cu", 2.706, 2.691, 8.508], ["Cu", 5.861, 5.703, 8.762], ["Cu", 6.6, 0.669, 8.852], ["Cu", 6.194, 3.214, 8.942], ["Cu", 9.064, 8.744, 8.962], ["Cu", 9.389, 6.237, 9.204], ["Cu", 9.723, 3.741, 9.456], ["Cu", 0.974, 1.23, 9.462], ["Cu", 3.442, 9.228, 9.469], ["Cu", 3.791, 6.759, 9.673], ["Cu", 4.123, 4.246, 9.874], ["Cu", 6.963, 9.754, 9.919], ["Cu", 4.469, 1.722, 10.034], ["Cu", 7.295, 7.26, 10.117], ["Cu", 7.62, 4.765, 10.333], ["Cu", 10.451, 10.266, 10.411], ["Cu", 7.967, 2.244, 10.432], ["Cu", 1.679, 7.77, 10.58], ["Cu", 2.027, 5.284, 10.81], ["Cu", 2.364, 2.77, 10.96], ["Cu", 2.718, 0.253, 10.965], ["Cu", 5.202, 8.294, 11.044], ["Cu", 5.532, 5.794, 11.254], ["Cu", 5.874, 3.285, 11.421], ["Cu", 6.247, 0.767, 11.442], ["Cu", 8.699, 8.799, 11.509], ["Cu", 9.038, 6.301, 11.709], ["Cu", 9.371, 3.798, 11.902], ["Cu", 0.61, 1.288, 11.957], ["Cu", 3.08, 9.307, 12.002], ["Cu", 3.437, 6.823, 12.173], ["Cu", 3.775, 4.316, 12.361], ["Cu", 6.594, 9.834, 12.476], ["Cu", 4.126, 1.806, 12.477], ["Cu", 6.944, 7.334, 12.628], ["Cu", 7.277, 4.827, 12.822], ["Cu", 7.628, 2.318, 12.936], ["Cu", 10.094, 10.332, 12.961], ["Cu", 10.446, 7.84, 13.095], ["Cu", 1.672, 5.341, 13.288], ["Cu", 2.017, 2.837, 13.431], ["Cu", 2.375, 0.335, 13.476], ["Cu", 4.844, 8.36, 13.562], ["Cu", 5.184, 5.86, 13.745], ["Cu", 5.527, 3.353, 13.91], ["Cu", 5.888, 0.848, 13.965], ["Cu", 8.343, 8.868, 14.032], ["Cu", 8.687, 6.366, 14.204], ["Cu", 9.03, 3.866, 14.386], ["Cu", 0.267, 1.363, 14.461], ["Cu", 2.733, 9.384, 14.517], ["Cu", 3.083, 6.885, 14.664], ["Cu", 3.428, 4.382, 14.85], ["Cu", 3.777, 1.88, 14.968], ["Cu", 6.243, 9.899, 15.0], ["Cu", 6.592, 7.397, 15.13]], "upper_crystal": {"fills_the_heights_above_A": 15.222, "vectors_A": [[9.1162, 0.0, 0.0], [2.1037, 10.5187, 0.0], [0.3506, -2.5011, 0.1192]], "atoms_A": [["Cu", 6.586, 7.396, 15.162]]}}, "notes_on_the_results": {"doubts": ["The host has changed its form, which the added resistance includes. With the guests taken out again, r²SCAN relaxes it to 0.27 eV a repeat above the clean form, where it has 0.197 fΩ m² against the clean form's 0.196."]}, "run_times": ["relaxations of the guest in the boundary's holes, on the learned potential PET-MAD (251 atoms): 1,486 s on 32 vCPUs (AMD EPYC).", "r²SCAN relaxation of the boundary with its guest, in our DFT code (251 atoms): 310 s on 16 vCPUs (Intel Xeon).", "r²SCAN single points of the grains' perfect crystals, in our DFT code, 2 runs (1 atoms): 8 to 14 s each on one H200.", "r²SCAN relaxation of the clean boundary, in our DFT code (249 atoms): 11 s on one H200.", "relaxations of the guest in the perfect crystal's holes, on the learned potential PET-MAD (145 atoms): 203 s on 32 vCPUs (AMD EPYC).", "r²SCAN relaxation of the guest in the perfect crystal, in our DFT code, 3 runs (144 to 145 atoms): 15 to 19 s each on one H200.", "r²SCAN single point of the perfect supercell, in our DFT code (144 atoms): 45 s on 16 vCPUs (AMD EPYC).", "r²SCAN single point of the guest in the perfect crystal, in our DFT code (144 atoms): 100 s on one H200.", "r²SCAN single point of the perfect supercell, in our DFT code (144 atoms): 127 s on one H200.", "PBEsol relaxation of the bulk, in our DFT code (1 atoms): 6 s on 16 vCPUs (AMD EPYC).", "PBEsol single point of the guest in the perfect crystal, in our DFT code (144 atoms): 51 s on one H200.", "PBEsol single point of the perfect supercell, in our DFT code (144 atoms): 35 s on one H200.", "RPBE relaxation of the bulk, in our DFT code (1 atoms): 6 s on 16 vCPUs (AMD EPYC).", "RPBE single point of the guest in the perfect crystal, in our DFT code (144 atoms): 71 s on one H200.", "RPBE single point of the perfect supercell, in our DFT code (144 atoms): 41 s on one H200.", "r²SCAN single point of the bicrystal with its guests, in our DFT code (251 atoms): 83 s on one H100.", "PBEsol single point of the bicrystal with its guests, in our DFT code (251 atoms): 96 s on one H100.", "PBEsol single points of the grains' perfect crystals, in our DFT code (1 atoms): 14 s on one H200.", "RPBE single point of the bicrystal with its guests, in our DFT code (251 atoms): 54 s on one H100.", "RPBE single points of the grains' perfect crystals, in our DFT code (1 atoms): 12 s on one H200.", "r²SCAN single point of the bicrystal, in our DFT code (249 atoms): 128 s on one H200.", "PBEsol single point of the bicrystal, in our DFT code (249 atoms): 43 s on one H200.", "RPBE single point of the bicrystal, in our DFT code (249 atoms): 45 s on one H200.", "r²SCAN transmission in our DFT code, 2 runs (378 to 379 atoms): 271 to 278 s each on one H100.", "PBEsol transmission in our DFT code (379 atoms): 251 s on one H100.", "LAK transmission in our DFT code (379 atoms): 318 s on one H100.", "r²SCAN transmission in our DFT code (378 atoms): 236 s on one H200.", "PBEsol transmission in our DFT code (378 atoms): 226 s on one H200.", "LAK transmission in our DFT code (378 atoms): 264 s on one H200.", "r²SCAN relaxation of the boundary with its guests taken out again, in our DFT code (249 atoms): 21 s on one H100."]}